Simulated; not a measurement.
{"formula": "RbKAl2Cl8", "space_group": "R-3", "property": "spin–orbit splittings at the band edges", "method": {"name": "r²SCAN with spin–orbit coupling", "program": "dft", "known_error": "In our tests on 11 semiconductors with no atom heavier than tellurium, r²SCAN's split-off energies were typically 5% under the measured ones (in Carrier and Wei, arXiv:cond-mat/0403409), while its gaps are usually too narrow, and its spin splittings have had only one test against measurement (Sakano et al., arXiv:1205.3005)."}, "notes": ["The bands, and so the gap, were made self-consistent with spin–orbit coupling, with no atom moved.", "The crystal has an inversion, which with time reversal keeps every level twofold, so no band's spins are split.", "The remaining notes are on the crystal's structure and ground state.", "The gap of a halide in r²SCAN+rVV10 is typically 25 to 35% too narrow, by our tests."], "values": {"r²SCAN_gap_without_the_coupling_eV": 6.26, "r²SCAN_gap_with_the_coupling_eV": 6.24, "valence_top_at": "Γ", "conduction_bottom_at": "Γ", "valence_spin_splitting_meV": 0, "valence_spin_splitting_coefficient_α_eV_Å": 0, "conduction_spin_splitting_meV": 0, "conduction_spin_splitting_coefficient_α_eV_Å": 0}, "structure": {"cell": {"a": 6.62, "c": 27.223}, "sites": [["Rb", "3a", 0, 0, 0], ["K", "3b", 0, 0, 0.5], ["Al", "6c", 0, 0, 0.2575], ["Cl", "6c", 0, 0, 0.3361], ["Cl", "18f", 0.0021, 0.395, 0.4353]], "relaxed_in": "r²SCAN+rVV10", "starting_structure": "a calculated one from the Alexandria database"}, "ground_state": {"method": "r²SCAN+rVV10", "program": "dft", "energy_above_hull_meV_per_atom": 7, "magnetic_order": "none"}, "notes_on_the_results": {"notes": ["Without the coupling, neither edge is a threefold level that lies clear of the other bands, so no split-off energy is given."]}, "run_times": {"this_property": ["r²SCAN single point (12 atoms, 32 k-points): 10 s on 4 vCPUs (Intel Xeon).", "r²SCAN single point (12 atoms, 196 k-points): 12 s on 16 vCPUs (Intel Xeon).", "r²SCAN single point with band energies (12 atoms, 32 k-points, bands at 50 k-points): 7 s on 16 vCPUs (Intel Xeon).", "r²SCAN single point with band energies (12 atoms, 32 k-points, bands at 25 k-points): 19 s on 4 vCPUs (Intel Xeon).", "r²SCAN+SOC single point with band energies (12 atoms, 32 k-points, with a search for the band edges over many further k-points): 16 s on 16 vCPUs (Intel Xeon).", "Together these used 11 vCPU-minutes."]}}